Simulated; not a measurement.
{"formula": "LuPuSe2", "space_group": "R-3m", "property": "relaxed structure and formation energy", "method": {"name": "r²SCAN", "program": "dft", "known_error": "On compounds of Pa to Cm in our tests, with or without rVV10, it missed over 50 measured formation enthalpies by 0.07 to 0.08 eV per atom and 147 volumes by 2.2% on average."}, "notes": ["A learned potential took the relaxation's first steps, and DFT finished it. No distortion of lower symmetry was looked for, except any that an order of spins or orbitals brings, so the crystal may be unstable against one.", "The values with spin–orbit coupling rest on a further run, with no atom moved and the spins started along c. All the others leave it out. With Pa to Cm we haven't tested the coupling's effect on the formation energy against measurement, and it can differ much between functionals and between programs.", "The hull is built from a list of measured and predicted phases of these elements, in the same method. Most of those were relaxed by a learned potential and then loosely by DFT, which in a few left the potential's cell as it was.", "In our tests the cohesive energies of Th to Cm missed by up to 1 eV per atom.", "The density takes Pu's mass number as 244.", "The states at the Fermi level are averaged over about 0.1 eV.", "Our list of phases has no other structure of this formula, so none was compared.", "A partly filled 5f shell has several states in r²SCAN, and a calculation can end in one that is up to 0.1 eV per atom above the lowest, with another gap and another ranking of the magnetic orders. In our tests, r²SCAN's volumes for metals with moments on plutonium ran from 6% too small to 10% too large.", "The moments on plutonium are the spins alone, without the orbital moment, which opposes the spin and is usually as large or larger. The real moments on plutonium, and their order, may be quite different, and in many such metals they vanish. With five 5f electrons plutonium's real moment is about 1 μB at most, and with six it is zero, so a larger spin here doesn't mean a larger real moment.", "Plutonium has no stable isotope, so this crystal is radioactive.", "DFT can miss strong correlation in the 5f bands of plutonium, so the real states at the Fermi level may be quite different.", "r²SCAN can give a metal moments that are too large, or that the real one lacks, and can choose the wrong order."], "structure": {"cell": {"a": 3.995, "c": 20.774}, "sites": [["Lu", "3a", 0, 0, 0], ["Pu", "3b", 0, 0, 0.5], ["Se", "6c", 0, 0, 0.2567]], "relaxed_in": "r²SCAN", "before_relaxation": {"source": "a calculated one from the Alexandria database", "space_group": "R-3m", "cell": {"a": 4.02, "c": 20.382}, "sites": [["Lu", "3a", 0, 0, 0], ["Pu", "3b", 0, 0, 0.5], ["Se", "6c", 0, 0, 0.2547]]}}, "values": {"formation_energy_eV_per_atom": -1.902, "energy_above_hull_meV_per_atom": 0, "cohesive_energy_eV_per_atom": 5.06, "band_gap_eV": 0.0, "states_at_fermi_level_per_eV_per_atom": 0.89, "unenhanced_sommerfeld_coefficient_mJ_per_K2_per_mol_of_atoms": 2.09, "density_g_per_cm3": 10.01, "volume_Å3_per_atom": 23.93, "magnetic_order": "ferromagnetic", "kind_of_order_is_decided_in_this_method": true, "net_moment_μB_per_formula_unit": 5.89, "formation_energy_with_spin_orbit_eV_per_atom": -1.857, "band_gap_with_spin_orbit_eV": 0.0, "states_at_fermi_level_with_spin_orbit_per_eV_per_atom": 0.93, "dimensions_of_bonding": 3, "is_polar": false, "nearest_neighbours_Å": {"Lu–Se": 2.8, "Pu–Se": 2.97}, "neighbours": {"Lu": "6 Se at 2.80 Å [LuSe₆ octahedron]", "Pu": "6 Se at 2.97 Å [PuSe₆ octahedron, angles 85 to 95°]", "Se": "3 Lu at 2.80 Å and 3 Pu at 2.97 Å"}, "shortest_distances_of_other_pairs_Å": {"Lu–Lu": 3.99, "Pu–Pu": 3.99}, "lowest_mixture_of_other_formulas": [{"formula": "PuSe", "space_group": "R-3m", "share_of_atoms": 0.5, "formation_energy_eV_per_atom": -1.94, "structure_is_from": "the Materials Project"}, {"formula": "Lu5Se6", "space_group": "C2/m", "share_of_atoms": 0.393, "formation_energy_eV_per_atom": -1.969, "structure_is_by_analogy": true}, {"formula": "Lu2Se", "space_group": "P4/nmm", "share_of_atoms": 0.107, "formation_energy_eV_per_atom": -1.207, "structure_is_by_analogy": true}], "energy_above_that_mixture_meV_per_atom": -29}, "notes_on_the_results": {"notes": ["Through its 6 Se, Lu shares edges with 6 Lu and 6 Pu, and corners with 6 Pu. Through its 6 Se, Pu shares edges with 6 Lu and 6 Pu, and corners with 6 Lu.", "The formation energy is relative to hcp Lu (ferromagnetic in r²SCAN, unlike the real metal; the moments lower that metal by about 25 meV per Lu atom), distorted δ-Pu (not its usual form, antiferromagnetic in r²SCAN, unlike the real metal) and trigonal Se.", "The relaxed crystal is itself among the listed phases, one from Alexandria."]}, "run_times": {"relaxation_and_ground_state": ["The learned potential PET-OMat, first guess at the structure, which DFT may not use (4 atoms): 13 s on 4 vCPUs (Intel Xeon).", "r²SCAN single point, 11 runs (spin-polarised): from 19 s (4 atoms, 108 k-points) to 3.9 min (8 atoms, 100 k-points, light settings) on 4 vCPUs (Intel Xeon), summing to 11 min.", "r²SCAN single point, 10 runs (spin-polarised): from 33 s (8 atoms, 578 k-points) to 19 min (16 atoms, 289 k-points) on 16 vCPUs (Intel Xeon), summing to 32 min.", "r²SCAN relaxation, 7 runs (spin-polarised): from 77 s (4 atoms, 500 k-points, 6 steps) to 22 min (16 atoms, 100 k-points, 4 steps) on 16 vCPUs (Intel Xeon), summing to 37 min.", "r²SCAN single point with band energies (4 atoms, 2,704 k-points, bands at 266 k-points, spin-polarised): 73 s on 16 vCPUs (Intel Xeon).", "r²SCAN single point with density of states (4 atoms, 1,728 k-points, spin-polarised): 47 s on 16 vCPUs (Intel Xeon).", "r²SCAN+SOC single point with density of states (4 atoms, 1,728 k-points): 6.0 min on 16 vCPUs (Intel Xeon).", "Together these used 21 vCPU-hours."]}}